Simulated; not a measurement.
{"series": "Crystals in Pa-3 with 8 Sb and 4 X in the primitive cell: Hall coefficients", "what_changes": "the element X, and at times its site or the structure's type", "about": "These values are gathered from the members' own records, and the series may have further members that aren't given here. A pair of members is compared in the methods that have both. The methods disagree on it if two put it in opposite orders, each by more than any stated margin, and it's otherwise too close to tell if one is within that margin. Signs are counted likewise. A percentage is null where the mean size is within the margin. Agreement between methods doesn't show that they're right.", "quantities": [{"quantity": "the mean weak-field Hall coefficient at 295 K, for equal mean free paths, in 1e-10 m³/C", "methods_and_checks": ["Plane-wave PAW DFT, on perfect crystals at zero pressure, some of which may really be disordered, or stable only at another pressure or temperature. The main method is r²SCAN. Every method takes the main one's 0 K lattice. The transport is semiclassical, and the scattering isn't calculated: all states are assumed to have equal paths. The mean is a third of the Hall tensor's trace, and is negative for electrons. Our Hall coefficients missed their lab check, which was fixed beforehand for equal paths. In 15 nonmagnetic compounds at room temperature, two of them silicides and none an aluminide, the main method's differed from the measured ones by a median 59%, with one sign wrong, and 5 of 14 elements' signs were wrong too. For equal times the compounds' differed by 57%, with no sign wrong. With the phonons' own scattering they differed by 39%, with no sign wrong, in the 14 that gave a value. Most of the measurements are of films or were read off figures, and three doubtful ones were left out. Other studies of three of our worst misses, which we looked for only afterwards, differ from those used by up to tenfold and lie nearer to ours, so these figures may overstate our errors up to twofold."], "members": [{"member": "PdSb2 (Pa-3)", "note": "In r²SCAN its bands' parts of the mean Hall coefficient for equal paths nearly cancel, so unequal scattering could change even its sign.", "r²SCAN": 7.35, "PBEsol": 5.04, "LAK": 8.39, "HSE06": 7.86, "r²SCAN with spin–orbit coupling": 10.3}, {"member": "PtSb2 (Pa-3)", "note": "In r²SCAN its Fermi surface is small, so a slight shift of its bands or slight doping could change these values greatly. It has a gap, or nearly one, in LAK, HSE06 and r²SCAN with spin–orbit coupling, so it may be no metal. A hybrid's coarse mesh can open a false gap. The mean Hall coefficient's sign depends on the scattering: r²SCAN's for equal paths is the opposite of that for equal times, and so may be wrong. In r²SCAN its bands' parts of the mean Hall coefficient for equal paths nearly cancel, so unequal scattering could change even its sign. There's no value in LAK, HSE06 and r²SCAN with spin–orbit coupling.", "r²SCAN": 358.0, "PBEsol": 84.9}, {"member": "AuSb2 (Pa-3)", "note": "In HSE06 the program warned of a possible lower state, with a gap or unpaired spins, though true metals can get that warning too. None was searched for. In r²SCAN its bands' parts of the mean Hall coefficient for equal paths nearly cancel, so unequal scattering could change even its sign.", "r²SCAN": -1.06, "PBEsol": -1.04, "LAK": -1.07, "HSE06": -1.04, "r²SCAN with spin–orbit coupling": -1.46}], "agreement": {"margin": 0.05, "all methods": {"on_each_member's_sign": {"agree": 3, "disagree": 0}, "on_each_pair's_order": {"agree": 3, "disagree": 0}}, "PBEsol against r²SCAN": {"on_each_member's_sign": {"agree": 3, "disagree": 0}, "on_each_pair's_order": {"agree": 3, "disagree": 0}, "mean_difference": -91.8, "mean_absolute_difference_as_percent_of_the_mean_size": 75.2, "mean_absolute_difference_in_changes_between_members_as_percent_of_their_mean_size": 76.1}, "LAK against r²SCAN": {"on_each_member's_sign": {"agree": 2, "disagree": 0}, "on_each_pair's_order": {"agree": 1, "disagree": 0}, "mean_difference": 0.515, "mean_absolute_difference_as_percent_of_the_mean_size": 12.5, "mean_absolute_difference_in_changes_between_members_as_percent_of_their_mean_size": 12.5}, "HSE06 against r²SCAN": {"on_each_member's_sign": {"agree": 2, "disagree": 0}, "on_each_pair's_order": {"agree": 1, "disagree": 0}, "mean_difference": 0.265, "mean_absolute_difference_as_percent_of_the_mean_size": 6.3, "mean_absolute_difference_in_changes_between_members_as_percent_of_their_mean_size": 5.8}, "r²SCAN with spin–orbit coupling against r²SCAN": {"on_each_member's_sign": {"agree": 2, "disagree": 0}, "on_each_pair's_order": {"agree": 1, "disagree": 0}, "mean_difference": 1.28, "mean_absolute_difference_as_percent_of_the_mean_size": 39.8, "mean_absolute_difference_in_changes_between_members_as_percent_of_their_mean_size": 39.8}}}, {"quantity": "the mean weak-field Hall coefficient at 295 K, for equal relaxation times, in 1e-10 m³/C", "methods_and_checks": ["Plane-wave PAW DFT, on perfect crystals at zero pressure, some of which may really be disordered, or stable only at another pressure or temperature. The main method is r²SCAN. Every method takes the main one's 0 K lattice. The transport is semiclassical, and the scattering isn't calculated: all states are assumed to have equal times. The mean is a third of the Hall tensor's trace, and is negative for electrons. Our Hall coefficients missed their lab check, which was fixed beforehand for equal paths. In 15 nonmagnetic compounds at room temperature, two of them silicides and none an aluminide, the main method's differed from the measured ones by a median 59%, with one sign wrong, and 5 of 14 elements' signs were wrong too. For equal times the compounds' differed by 57%, with no sign wrong. With the phonons' own scattering they differed by 39%, with no sign wrong, in the 14 that gave a value. Most of the measurements are of films or were read off figures, and three doubtful ones were left out. Other studies of three of our worst misses, which we looked for only afterwards, differ from those used by up to tenfold and lie nearer to ours, so these figures may overstate our errors up to twofold."], "members": [{"member": "PdSb2 (Pa-3)", "note": "In r²SCAN its bands' parts of the mean Hall coefficient for equal paths nearly cancel, so unequal scattering could change even its sign.", "r²SCAN": 0.197, "PBEsol": 0.416, "LAK": 0.567, "HSE06": 0.703, "r²SCAN with spin–orbit coupling": 2.18}, {"member": "PtSb2 (Pa-3)", "note": "In r²SCAN its Fermi surface is small, so a slight shift of its bands or slight doping could change these values greatly. It has a gap, or nearly one, in LAK, HSE06 and r²SCAN with spin–orbit coupling, so it may be no metal. A hybrid's coarse mesh can open a false gap. The mean Hall coefficient's sign depends on the scattering: r²SCAN's for equal paths is the opposite of that for equal times, and so may be wrong. In r²SCAN its bands' parts of the mean Hall coefficient for equal paths nearly cancel, so unequal scattering could change even its sign. There's no value in LAK, HSE06 and r²SCAN with spin–orbit coupling.", "r²SCAN": -34.6, "PBEsol": -21.7}, {"member": "AuSb2 (Pa-3)", "note": "In HSE06 the program warned of a possible lower state, with a gap or unpaired spins, though true metals can get that warning too. None was searched for. In r²SCAN its bands' parts of the mean Hall coefficient for equal paths nearly cancel, so unequal scattering could change even its sign.", "r²SCAN": -2.71, "PBEsol": -2.69, "LAK": -2.72, "HSE06": -2.66, "r²SCAN with spin–orbit coupling": -3.36}], "agreement": {"margin": 0.05, "all methods": {"on_each_member's_sign": {"agree": 3, "disagree": 0}, "on_each_pair's_order": {"agree": 3, "disagree": 0}}, "PBEsol against r²SCAN": {"on_each_member's_sign": {"agree": 3, "disagree": 0}, "on_each_pair's_order": {"agree": 3, "disagree": 0}, "mean_difference": 4.38, "mean_absolute_difference_as_percent_of_the_mean_size": 35.0, "mean_absolute_difference_in_changes_between_members_as_percent_of_their_mean_size": 37.0}, "LAK against r²SCAN": {"on_each_member's_sign": {"agree": 2, "disagree": 0}, "on_each_pair's_order": {"agree": 1, "disagree": 0}, "mean_difference": 0.18, "mean_absolute_difference_as_percent_of_the_mean_size": 13.1, "mean_absolute_difference_in_changes_between_members_as_percent_of_their_mean_size": 13.1}, "HSE06 against r²SCAN": {"on_each_member's_sign": {"agree": 2, "disagree": 0}, "on_each_pair's_order": {"agree": 1, "disagree": 0}, "mean_difference": 0.278, "mean_absolute_difference_as_percent_of_the_mean_size": 19.1, "mean_absolute_difference_in_changes_between_members_as_percent_of_their_mean_size": 15.7}, "r²SCAN with spin–orbit coupling against r²SCAN": {"on_each_member's_sign": {"agree": 2, "disagree": 0}, "on_each_pair's_order": {"agree": 1, "disagree": 0}, "mean_difference": 0.667, "mean_absolute_difference_as_percent_of_the_mean_size": 90.6, "mean_absolute_difference_in_changes_between_members_as_percent_of_their_mean_size": 90.6}}}, {"quantity": "the transverse magnetoresistance at 295 K, in 10 T and for a path of 10 nm, in %", "methods_and_checks": ["Plane-wave PAW DFT, on perfect crystals at zero pressure, some of which may really be disordered, or stable only at another pressure or temperature. The main method is r²SCAN. Every method takes the main one's 0 K lattice. The transport is semiclassical, and the scattering isn't calculated: all states are assumed to have equal paths. It's a mean over three axes at right angles, and has no lab check."], "members": [{"member": "PdSb2 (Pa-3)", "r²SCAN": 3.7, "PBEsol": 3.6, "LAK": 3.7, "HSE06": 3.8, "r²SCAN with spin–orbit coupling": 3.6}, {"member": "PtSb2 (Pa-3)", "note": "In r²SCAN its Fermi surface is small, so a slight shift of its bands or slight doping could change these values greatly. It has a gap, or nearly one, in LAK, HSE06 and r²SCAN with spin–orbit coupling, so it may be no metal. A hybrid's coarse mesh can open a false gap. There's no value in LAK, HSE06 and r²SCAN with spin–orbit coupling.", "r²SCAN": 12.0, "PBEsol": 7.2}, {"member": "AuSb2 (Pa-3)", "note": "In HSE06 the program warned of a possible lower state, with a gap or unpaired spins, though true metals can get that warning too. None was searched for.", "r²SCAN": 1.8, "PBEsol": 2.1, "LAK": 1.7, "HSE06": 1.8, "r²SCAN with spin–orbit coupling": 3.8}], "agreement": {"margin": 0.01, "all methods": {"on_each_member's_sign": {"agree": 3, "disagree": 0}, "on_each_pair's_order": {"agree": 2, "disagree": 1}}, "PBEsol against r²SCAN": {"on_each_member's_sign": {"agree": 3, "disagree": 0}, "on_each_pair's_order": {"agree": 3, "disagree": 0}, "mean_difference": -1.53, "mean_absolute_difference_as_percent_of_the_mean_size": 29.7, "mean_absolute_difference_in_changes_between_members_as_percent_of_their_mean_size": 50.0}, "LAK against r²SCAN": {"on_each_member's_sign": {"agree": 2, "disagree": 0}, "on_each_pair's_order": {"agree": 1, "disagree": 0}, "mean_difference": -0.05, "mean_absolute_difference_as_percent_of_the_mean_size": 1.8, "mean_absolute_difference_in_changes_between_members_as_percent_of_their_mean_size": 5.3}, "HSE06 against r²SCAN": {"on_each_member's_sign": {"agree": 2, "disagree": 0}, "on_each_pair's_order": {"agree": 1, "disagree": 0}, "mean_difference": 0.05, "mean_absolute_difference_as_percent_of_the_mean_size": 1.8, "mean_absolute_difference_in_changes_between_members_as_percent_of_their_mean_size": 5.3}, "r²SCAN with spin–orbit coupling against r²SCAN": {"on_each_member's_sign": {"agree": 2, "disagree": 0}, "on_each_pair's_order": {"agree": 0, "disagree": 1}, "mean_difference": 0.95, "mean_absolute_difference_as_percent_of_the_mean_size": 38.2, "mean_absolute_difference_in_changes_between_members_as_percent_of_their_mean_size": 110.5}}}]}